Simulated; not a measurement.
{"formula": "NaGaHfCl6", "space_group": "P-31c", "property": "electric field gradients and quadrupole couplings", "method": {"name": "r²SCAN+rVV10", "program": "dft", "known_error": "In our tests on 74 crystals, 83 quadrupole couplings of various elements lay typically 10% from the measured ones, and within 25% four times in five, though small ones can be far off."}, "notes": ["The gradients are for atoms at rest. Vzz is the tensor's principal value of largest size. A coupling is the size of eQVzz/h, for the isotope's tabulated quadrupole moment Q (Stone, IAEA, INDC(NDS)-0833, 2021).", "Spin–orbit coupling is left out, which can move the gradients at and beside Hf. In our tests it moved some heavy elements' by next to nothing, and Bi's in Bi₂Se₃ by over half.", "The remaining notes are on the crystal's structure and ground state.", "The gap of a halide in r²SCAN+rVV10 is typically 25 to 35% too narrow, by our tests."], "values": {"sites": {"Na": {"Vzz_1e21_V_per_m2": 0.21, "asymmetry": 0.0, "isotope": "23Na", "quadrupole_coupling_size_MHz": 0.54, "highest_NQR_line_MHz": 0.27}, "Ga": {"Vzz_1e21_V_per_m2": 0.2, "asymmetry": 0.0, "isotope": "69Ga", "quadrupole_coupling_size_MHz": 0.828, "highest_NQR_line_MHz": 0.414}, "Hf": {"Vzz_1e21_V_per_m2": -0.032, "asymmetry": 0.0, "isotope": "177Hf", "quadrupole_coupling_size_MHz": 2.57, "highest_NQR_line_MHz": 0.551}, "Cl": {"Vzz_1e21_V_per_m2": 6.85, "asymmetry": 0.45, "Vzz_axis": "towards a neighbouring Hf", "isotope": "35Cl", "quadrupole_coupling_size_MHz": 13.5, "highest_NQR_line_MHz": 6.99}}}, "structure": {"cell": {"a": 6.826, "c": 12.107}, "sites": [["Na", "2c", "1/3", "2/3", 0.25], ["Ga", "2b", 0, 0, 0], ["Hf", "2d", "2/3", "1/3", 0.25], ["Cl", "12i", 0.0328, 0.3806, 0.6325]], "relaxed_in": "r²SCAN+rVV10", "starting_structure": "a calculated one from the Alexandria database"}, "ground_state": {"method": "r²SCAN+rVV10", "program": "dft", "energy_above_hull_meV_per_atom": 43, "magnetic_order": "none"}, "notes_on_the_results": {"notes": ["By Löwdin's projections, Cl's p orbital along the axis of Vzz holds 1.73 electrons, and the two across it 1.86 each on average. These counts move charge from anions to cations, so they compare only between sites with like neighbours, and to about 0.03 electron. In our tests an imbalance of under 0.2 electron followed the gradient poorly."]}, "run_times": {"this_property": ["r²SCAN+rVV10 single point with electric field gradients (18 atoms, 75 k-points): 39 s on 4 vCPUs (Intel Xeon).", "r²SCAN+rVV10 single point (18 atoms, 75 k-points): 45 s on 4 vCPUs (Intel Xeon).", "Together these used 5.6 vCPU-minutes."]}}